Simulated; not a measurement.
{"formula": "CsRbCdSn", "space_group": "P2_1/m", "property": "refractive index and optical absorption", "method": {"name": "r²SCAN by independent particles, moved to HSE06's gap, without excitons, local fields, phonons or spin–orbit coupling", "program": "dft", "known_error": "In our tests on 54 crystals with direct gaps over 1.2 eV, it missed the refractive index measured below the gap by 3% on average, while Abbe numbers were about a quarter too high, and absorption near the edge was often only half the measured."}, "caution": "The crystal's structure or ground state is in some doubt; see the notes after the results.", "structure": {"cell": {"a": 7.102, "b": 6.832, "c": 7.635, "beta": 106.88}, "sites": [["Cs", "2e", 0.4587, 0.25, 0.82], ["Rb", "2e", 0.8057, 0.25, 0.4934], ["Cd", "2a", 0, 0, 0], ["Sn", "2e", 0.2301, 0.25, 0.2619]], "relaxed_in": "r²SCAN", "starting_structure": "a calculated one from the Open Quantum Materials Database"}, "values": {"refractive_index_at_long_wavelengths": 3.17, "electronic_permittivity": 10.0, "refractive_index_at_589_nm": 3.74, "refractive_index_at_589_nm_by_polarisation": {"at 32° from c": 2.9, "along b": 3.71, "at 49° from a": 4.48}, "birefringence_at_long_wavelengths": 0.647, "birefringence_at_589_nm": 1.576, "abbe_number": null, "onset_of_direct_absorption_at_1_per_μm_eV": 0.84, "onset_above_band_gap_eV": 0.26, "onset_of_direct_absorption_at_10_per_μm_eV": 1.58, "direct_absorption_at_589_nm_per_μm": 43, "efficiency_of_an_ideal_solar_cell_0.5_μm_thick_by_direct_absorption_percent": 15.3}, "ground_state": {"method": "r²SCAN", "program": "dft", "energy_above_hull_meV_per_atom": 0, "magnetic_order": "none"}, "notes_on_the_results": {"notes": ["Every transition is moved up by 0.17 eV, which makes the least direct gap 0.62 eV, as in HSE06. The band gap in HSE06 is 0.58 eV, and without phonons nothing is absorbed between the two.", "The transition across r²SCAN's least direct gap, at Γ, is weak: its Kane energy 2|p|²/m is 0.20 eV, as a mean over polarisations. The first transition at that point whose mean Kane energy is 1 eV or more lies 1.05 eV higher.", "Some polarisation reaches 1 per μm at 0.63 eV, and at 1.47 eV all of them do, a spread of 0.85 eV. The first polarisation lies at 27° from c and the last perpendicular to the bc plane, 64° apart.", "Up to 8 eV, the mean ε₂, smoothed by 0.1 eV, has peaks of 17 at 2.4 eV and 5.7 at 4.5 eV.", "Light of 589 nm lies above the direct gap, so the index there is the real part of a complex one, which we haven't tested and which can change fast with the wavelength. The mean index doesn't rise from 656 nm to 486, where it is 3.90 and 2.52, so it has no Abbe number.", "Sunlight (AM1.5G) offers 63.2 mA/cm² above the band gap of 0.58 eV, of which a film 500 nm thick on a mirror, with no reflection at its front, absorbs 53.7. With only the radiative loss of a perfect absorber with that gap, a film's efficiency would be 15.3%.", "The onsets share the error of HSE06's gap. In our tests on 27 semiconductors to which it gave under 1 eV, HSE06 missed the measured gap by 0.2 eV on average.", "The remaining notes are on the crystal's structure and ground state.", "In r²SCAN, a gap as narrow as this crystal's is often half the real one, or less."]}, "run_times": {"this_property": ["HSE06 single point with band energies (8 atoms, 40 k-points, bands at 5 k-points): 21 s on 16 vCPUs (AMD EPYC).", "r²SCAN single point with independent-particle optics (8 atoms, 90 k-points, 111 bands, k·p interpolation between the k-points): 2.6 min on 4 vCPUs (Intel Xeon).", "r²SCAN single point with independent-particle optics (8 atoms, 90 k-points, 1 k-point for the optics, 12 empty bands): 63 s on 4 vCPUs (Intel Xeon).", "Together these used 20 vCPU-minutes."]}}